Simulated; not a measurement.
{"formula": "RbCOF3", "space_group": "P2_1/c", "property": "spin–orbit splittings at the band edges", "method": {"name": "r²SCAN with spin–orbit coupling", "program": "dft", "known_error": "In our tests on 11 semiconductors with no atom heavier than tellurium, r²SCAN's split-off energies were typically 5% under the measured ones (in Carrier and Wei, arXiv:cond-mat/0403409), while its gaps are usually too narrow, and its spin splittings have had only one test against measurement (Sakano et al., arXiv:1205.3005)."}, "notes": ["The bands, and so the gap, were made self-consistent with spin–orbit coupling, with no atom moved.", "The crystal has an inversion, which with time reversal keeps every level twofold, so no band's spins are split.", "Coordinates of k are in the reciprocal axes of the conventional cell.", "The remaining notes are on the crystal's structure and ground state.", "The gap of a halide in r²SCAN is typically 25 to 35% too narrow, by our tests."], "values": {"r²SCAN_gap_without_the_coupling_eV": 7.17, "r²SCAN_gap_with_the_coupling_eV": 7.17, "valence_top_at": "near k = (0.33, 0.33, −0.5)", "conduction_bottom_at": "Γ", "valence_spin_splitting_meV": 0, "valence_spin_splitting_coefficient_α_eV_Å": 0, "conduction_spin_splitting_meV": 0, "conduction_spin_splitting_coefficient_α_eV_Å": 0}, "structure": {"cell": {"a": 5.709, "b": 7.339, "c": 8.872, "beta": 90.86}, "sites": [["Rb", "4e", 0.2294, 0.1573, 0.1751], ["C", "4e", 0.2396, 0.7, 0.0746], ["O", "4e", 0.0628, 0.7073, 0.5873], ["F", "4e", 0.2659, 0.6038, 0.9396], ["F", "4e", 0.2769, 0.5634, 0.1852], ["F", "4e", 0.4574, 0.702, 0.5845]], "relaxed_in": "r²SCAN", "starting_structure": "a calculated one from the Materials Project"}, "ground_state": {"method": "r²SCAN", "program": "dft", "energy_above_hull_meV_per_atom": 0, "magnetic_order": "none"}, "notes_on_the_results": {"notes": ["Without the coupling, neither edge is a threefold level that lies clear of the other bands, so no split-off energy is given."]}, "run_times": {"this_property": ["r²SCAN+SOC single point with band energies (24 atoms, 24 k-points, with a search for the band edges over many further k-points): 10 s on 16 vCPUs (AMD EPYC)."]}}